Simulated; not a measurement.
{"formula": "CaMg(AsO4)F", "space_group": "C2/c", "property": "point defect", "of": {"defect": "O vacancy", "site": ["O", "8f", 0.179, 0.438, 0.9231]}, "method": {"name": "DD-RSH-CAM supercell at one k-point, with the atoms held where r²SCAN left them after a search in PBEsol, and corrected for its size", "program": "VASP 6.6.1, with our DFT code for the band gap and the permittivities, and pydefect 0.10.1 for the correction", "known_error": "Seven anion vacancies' levels were 0.2 eV from measured ones on average."}, "notes": ["Charges from +2 to 0 were calculated, in a supercell of 80 atoms whose images lie 10.0 Å apart. There, at one mean-value k-point, away from Γ, VASP relaxed nine defect structures with PBEsol, and then, with r²SCAN, the best at each charge that the defect held. A relaxation stops, often at its first step in the second functional, once it is predicted to gain under 4 meV more in the first or 8 meV in the second, and that gain is counted. One that runs out of steps may have up to 50 meV left. The size correction (after Kumagai and Oba) uses a static permittivity of 7.9 to 15.1 by axis. Of two sites it is on the one that is lowest at a charge of +2, by 1.26 eV in PBEsol. Its other charges were started only there, and on another site its levels may differ.", "In our tests on nine oxides of Zn, Cd or main-group metals, DD-RSH-CAM's gap was always wider than the measured one, by 0.7 eV on average. So this gap may be too wide, and levels may lie nearer one edge or both than is given.", "The remaining notes are on the crystal's structure and ground state.", "The gap in r²SCAN is typically 20 to 30% too narrow, by our tests."], "caution": "Some of these results are doubtful; see the notes after them.", "structure": {"cell": {"a": 6.698, "b": 8.944, "c": 7.066, "beta": 113.42}, "sites": [["Ca", "4e", 0, 0.3322, 0.25], ["Mg", "4a", 0, 0, 0], ["As", "4e", 0, 0.6787, 0.25], ["O", "8f", 0.1133, 0.2152, 0.6203], ["O", "8f", 0.179, 0.438, 0.9231], ["F", "4e", 0, 0.0818, 0.25]], "relaxed_in": "r²SCAN", "starting_structure": "a calculated one from the Materials Project"}, "values": {"host_band_gap_eV": 8.84, "stable_charges": [2, 0], "further_charges_may_be_stable": true, "transition_levels": [{"charges": "+2/0", "above_valence_band_eV": 4.64, "below_conduction_band_eV": 4.2}]}, "ground_state": {"method": "r²SCAN", "program": "our DFT code", "energy_above_hull_meV_per_atom": 0, "magnetic_order": "none"}, "notes_on_the_results": {"notes": ["VASP then ran DD-RSH-CAM on three of the defect's structures and on the perfect cell, with the atoms held. Those are the states that were stable in r²SCAN or might become so, and the hybrid hasn't tested any other charge. The valence-band top is the perfect cell's highest level, moved by r²SCAN's step from its k-point to the true top, and the gap of 8.8 eV is DD-RSH-CAM's by our DFT code. DD-RSH-CAM's share of exact exchange falls from 100% at short range to 36% at long range, which is the inverse of the crystal's electronic permittivity, and is half way between at 0.3 Å.", "As the Fermi level rises through the gap, the defect's charge goes from +2 to 0. (+2/0) lies 4.64 eV above the valence-band top and 4.20 eV below the conduction-band bottom. It takes more than one electron at once (negative U), and there the charge +1 lies 0.71 eV higher. No negative state was found to be stable in the gap.", "Counting from the valence-band top, the study from r²SCAN's energies, in HSE06's gap of 6.3 eV, has (+2/0) at 2.67 eV. That puts (+2/0) 3.65 eV below HSE06's conduction-band bottom.", "At a charge of +2, its nearest As (at first 1.69 Å away) moves about 0.9 Å outwards. At a charge of 0, its nearest As (at first 1.69 Å away) moves about 0.3 Å inwards.", "At a charge of 0, DD-RSH-CAM leaves a force of 1.8 eV/Å, net of any in the perfect cell, on an atom, so that state might gain up to some tenths of an eV by relaxing.", "No run was made at a negative charge, since the search stops where PBEsol shows no level of the defect's own for more electrons, so such a state isn't ruled out.", "The remaining notes are on the crystal's structure and ground state.", "The crystal's relaxation began in space group Cc with 16 atoms in the primitive cell, and ended within 0.03 Å of the higher symmetry of space group C2/c."]}, "run_times": {"this_property": ["Our DFT code, r²SCAN DFPT permittivity and Born charges with their ground state (16 atoms, 48 k-points, further k-points of its own for the field's response): 13 s on 16 vCPUs (AMD EPYC).", "Our DFT code, RPA@r²SCAN dielectric matrix at one q-point with its ground state (16 atoms, 3 k-points, 810 empty bands, 150 eV screening cutoff): 15 s on 16 vCPUs (AMD EPYC).", "Our DFT code, DD-RSH-CAM single point (16 atoms, 30 k-points): 33 s on 16 vCPUs (Intel Xeon).", "Our DFT code, r²SCAN single point (16 atoms, 48 k-points): 9 s on 4 vCPUs (AMD EPYC).", "Our DFT code, HSE06 single point (16 atoms, 30 k-points): 26 s on 16 vCPUs (AMD EPYC).", "Our DFT code, r²SCAN single point with band energies (16 atoms, 120 k-points, bands at 4 k-points): 17 s on 4 vCPUs (AMD EPYC).", "Our DFT code, r²SCAN DFPT Γ-point phonons, permittivity and Born charges with their ground state (16 atoms, 48 k-points, further k-points of its own for the field's response): 34 s on 16 vCPUs (AMD EPYC).", "pydefect, finite-size charge corrections, 9 runs: 2 to 3 s each on 4 vCPUs (AMD EPYC), summing to 25 s.", "Its runs, timed or not, include those on the perfect crystal, and the semilocal search for the defect's structures."]}}